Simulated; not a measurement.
{"formula": "V3NiRh4", "space_group": "Pmma", "property": "altermagnetism and spin splitting", "method": {"name": "r²SCAN", "program": "dft", "known_error": "Its classing of a given order agreed with a second analysis for all 137 antiferromagnets in our tests, so it is as sure as the calculated order and structure."}, "notes": ["The remaining notes are on the crystal's structure and ground state.", "r²SCAN can give a metal moments that are too large, or that the real one lacks, and can choose the wrong order."], "values": {"is_altermagnet": false, "largest_spin_moment_within_a_sphere_μB": 1.14}, "structure": {"cell": {"a": 8.491, "b": 5.449, "c": 4.531}, "sites": [["V", "2a", 0, 0, 0], ["V", "2e", 0.25, 0, 0.3568], ["V", "2f", 0.25, 0.5, 0.3317], ["Ni", "2b", 0, 0.5, 0], ["Rh", "4h", 0, 0.2513, 0.5], ["Rh", "4k", 0.25, 0.257, 0.8597]], "relaxed_in": "r²SCAN", "starting_structure": "a calculated one from the Alexandria database"}, "ground_state": {"method": "r²SCAN", "program": "dft", "energy_above_hull_meV_per_atom": 35, "magnetic_order": "antiferromagnetic"}, "notes_on_the_results": {"notes": ["In the calculated order, spins are parallel out to 4.44 Å, and opposed in all of the V2–V2 pairs at 4.53 Å and in all at 5.34 Å. That leaves out the V atoms with smaller moments. An element's sites are numbered as they come in the structure. The real crystal's pattern can be another.", "It isn't an altermagnet, since a translation takes one spin's atoms to the other's, which makes the two spins' bands the same at every k-point. None of the orders that were searched is one."]}}